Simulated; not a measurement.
{"formula": "Li2CoSnS4", "space_group": "Pc", "property": "relaxed structure and formation energy", "method": {"name": "r²SCAN", "program": "dft", "known_error": "On compounds other than oxides and halides in our tests, it missed measured formation enthalpies by 0.06 eV per atom and volumes by 1.6% on average. Its competing phases and elements may have used any of our builds. Put on one zero, their energies agreed within 0.13 meV per atom in nine of ten, but about one magnetic run in fifty ended in another state."}, "notes": ["A learned potential took the relaxation's first steps, and DFT finished it. No distortion of lower symmetry was looked for, except any that an order of spins or orbitals brings, so the crystal may be unstable against one.", "The values with spin–orbit coupling rest on a further run, with no atom moved and the spins started along c. All the others leave it out.", "The hull is built from a list of measured and predicted phases of these elements, in the same method. Most of those were relaxed by a learned potential and then loosely by DFT, which in a few left the potential's cell as it was.", "In our tests the cohesive energies of 22 transition metals missed by 0.4 eV per atom on average, and a compound carries its elements' errors in proportion.", "A label such as Li1 counts that element's sites, in the structure's order.", "Our list of phases has no other structure of this formula, so none was compared.", "Its gap is called direct or indirect in the zone of the magnetic cell, which is twice as large as the crystal's primitive cell and folds its bands.", "r²SCAN can choose the wrong magnetic order, or give one to a crystal that really has none."], "caution": "Some of these results are doubtful; see the notes after them.", "structure": {"cell": {"a": 6.365, "b": 6.707, "c": 10.184, "beta": 128.68}, "sites": [["Li", "2a", 0, 0.1628, 0], ["Li", "2a", 0.2536, 0.3359, 0.753], ["Co", "2a", 0.5018, 0.1725, 0.5041], ["Sn", "2a", 0.7454, 0.3282, 0.2501], ["S", "2a", 0.1354, 0.1752, 0.4995], ["S", "2a", 0.3767, 0.3169, 0.2607], ["S", "2a", 0.6195, 0.1504, 0.0041], ["S", "2a", 0.8565, 0.3306, 0.7406]], "relaxed_in": "r²SCAN", "before_relaxation": {"source": "a measured one from the Crystallography Open Database", "space_group": "Pc", "cell": {"a": 6.343, "b": 6.718, "c": 10.162, "beta": 128.61}, "sites": [["Li", "2a", 0, 0.16, 0], ["Li", "2a", 0.228, 0.3374, 0.74], ["Co", "2a", 0.491, 0.1727, 0.4995], ["Sn", "2a", 0.7362, 0.3275, 0.2452], ["S", "2a", 0.1122, 0.1703, 0.4915], ["S", "2a", 0.3645, 0.317, 0.2494], ["S", "2a", 0.6172, 0.158, 0.0012], ["S", "2a", 0.8529, 0.337, 0.7432]]}}, "values": {"formation_energy_eV_per_atom": -0.919, "energy_above_hull_meV_per_atom": 0, "cohesive_energy_eV_per_atom": 3.79, "band_gap_eV": 1.53, "gap_is_direct": false, "least_direct_gap_eV": 1.68, "density_g_per_cm3": 3.13, "volume_Å3_per_atom": 21.21, "magnetic_order": "antiferromagnetic", "kind_of_order_is_decided_in_this_method": true, "net_moment_μB_per_formula_unit": 0.0, "formation_energy_with_spin_orbit_eV_per_atom": -0.918, "band_gap_with_spin_orbit_eV": 1.52, "dimensions_of_bonding": 3, "is_polar": true, "nearest_neighbours_Å": {"Co–S": 2.29, "Sn–S": 2.41, "Li–S": 2.43}, "neighbours": {"Li1 and Li2": "4 S at 2.43 to 2.46 Å [LiS₄ tetrahedron, angles 107 to 115°]", "Co": "4 S (3 at 2.29 and 1 at 2.30 Å) [CoS₄ tetrahedron, angles 107 to 113°]", "Sn": "4 S (3 at 2.41 and 1 at 2.42 Å) [SnS₄ tetrahedron]", "S1, S2, S3 and S4": "1 Co at 2.29 to 2.30 Å, 1 Sn at 2.41 to 2.42 Å and 2 Li at 2.43 to 2.46 Å"}, "shortest_distances_of_other_pairs_Å": {"Li–Sn": 3.85, "Li–Co": 3.85, "Co–Sn": 3.88, "Li–Li": 3.9}, "lowest_mixture_of_other_formulas": [{"formula": "Li2SnS3", "space_group": "Cc", "share_of_atoms": 0.75, "formation_energy_eV_per_atom": -1.052, "structure_is_by_analogy": true}, {"formula": "CoS", "space_group": "F-43m", "share_of_atoms": 0.25, "formation_energy_eV_per_atom": -0.51, "structure_is_from": "our own calculations"}], "energy_above_that_mixture_meV_per_atom": -3}, "measured": ["Measured at an unlisted temperature: a = 6.343 Å, b = 6.718 Å, c = 10.162 Å and β = 128.61° (Brant et al., Inorganic Chemistry, 2015; COD 4342512). The relaxed volume is 0.3% larger. In the measured cell, the relaxed fractional coordinates put every atom within 0.08 Å of its measured place.", "Measured: band gap 2.42 eV (monoclinic).", "Measured: density 3.139 g/cm³ (monoclinic, calculated from X-ray cell).", "Measured: volume 21.15 Å³/atom (296 K, diffraction)."], "notes_on_the_results": {"notes": ["Through its 4 S, each Li shares corners with 4 Li (Li–S–Li 106 to 107°), 4 Co and 4 Sn. Through its 4 S, Co shares corners with 8 Li and 4 Sn. Through its 4 S, Sn shares corners with 8 Li and 4 Co.", "The formation energy is relative to bcc Li, ferromagnetic fcc Co (lower in r²SCAN than its usual form), grey Sn and orthorhombic S₈.", "The Li₂SnS₃ in the mixture lies 8 meV per atom below a measured form, which is in space group C2/c (COD 4002128).", "The relaxed crystal is itself among the listed phases, and the Materials Project or the COD lists a sample in its space group.", "Without a U, the gap in r²SCAN of a compound with moments on an open d shell can be several times too narrow."]}, "run_times": {"relaxation_and_ground_state": ["r²SCAN single point, 7 runs (16 atoms): from 13 s (36 k-points, light settings) to 22 s (36 k-points, spin-polarised, light settings) on 4 vCPUs (AMD EPYC), summing to 2.1 min.", "r²SCAN single point, 15 runs (spin-polarised): from 11 s (32 atoms, 18 k-points, light settings) to 50 s (32 atoms, 64 k-points) on 16 vCPUs, summing to 4.7 min.", "r²SCAN relaxation (16 atoms, 36 k-points, spin-polarised, 5 steps): 21 s on 16 vCPUs (AMD EPYC).", "r²SCAN single point with band energies, 3 runs (32 atoms, spin-polarised): from 22 s (12 k-points, bands at 14 k-points) to 1.7 min (64 k-points, bands at 60 k-points) on 16 vCPUs (AMD EPYC), summing to 3.4 min.", "r²SCAN+SOC single point with band energies (32 atoms, 12 k-points, bands at 14 k-points): 6.3 min on 16 vCPUs (AMD EPYC).", "Together these used 4.1 vCPU-hours."]}}